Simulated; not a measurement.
{"series": "interstitial Ga in a stack of amorphous Al₂O₃ on amorphous InGa₃Zn₂O₈, by its depth at interface 1, amorphous InGa₃Zn₂O₈ under amorphous Al₂O₃", "what_changes": "its depth, and with it the local bonds and strain, and the potential of any built-in field, which in a glass is an accident of this small cell", "about": "These values are gathered from the members' own records, and the series may have further members that aren't given here. A pair of members is compared in the methods that have both. The methods disagree on it if two put it in opposite orders, each by more than any stated margin, and it's otherwise too close to tell if one is within that margin. Signs are counted likewise. A percentage is null where the mean size is within the margin. Agreement between methods doesn't show that they're right.", "quantities": [{"quantity": "the formation energy of charge +3, in eV, with atoms exchanged with their elements and the Fermi level at the valence edge of amorphous InGa₃Zn₂O₈", "methods_and_checks": ["Plane-wave PAW DFT, with waves that fade out about a cutoff of 510 eV and end at 561, the one k-point (¼, ¼, ¼) and 0.01 eV of Gaussian smearing. The meta-GGA r²SCAN and the screened hybrid HSE06 each relaxed all the atoms, at a fixed lattice. Each cell is a periodic stack of 200 to 350 atoms or so, and a charge's images are corrected for in a model of layered dielectrics. Each charge has the lowest form that a search found near that site with the charge kept at the defect. Where a level lies outside the stack's gap, one of its charges is only metastable, and may lie several eV over a form that gives its carrier to the bands. A layer's band edges are calculated apart, in the same functional on a k-mesh, and lined up by the potential at its inner atoms. They are the bulk material's, and lack a thin layer's confinement, though a monolayer's are those of the lone sheet. A crystal's have r²SCAN's shift from spin–orbit coupling, which nothing else has, and a glass's lie in the tails of its bands. Against 10 measured levels of dangling bonds at Si and SiC under SiO₂, HSE06 was 0.58 eV off on average (28% of the gap). That failed our check, as it did no better between like cases than predicting no change. On Si its +1/0 levels were on average 0.31 eV too low (28%), and its 0/−1 levels 0.13 eV too high (12%). On SiC those of a C adatom over a second-layer C, which may not be the measured centre, were 2.01 eV too high (62%). Against 46 measured levels of main-group defects in bulk crystals, placed in the middle of such stacks' channels, HSE06 gave a value for 43, and was 0.13 eV off on average (7% of the gap). That missed our marks, but beat predicting no change between like cases. Against 24 measured levels of transition metals placed likewise, HSE06 was 0.18 eV off on average (13% of the gap). That passed our check. Against 9 measured levels in insulators, which are less surely assigned, HSE06 gave a value for 7, and was 0.54 eV off on average (8% of the insulator's calculated gap), mostly too low. That missed our marks, but beat predicting no change between like cases. Against 36 measured valence offsets at insulators, HSE06 was 0.73 eV off on average (36% of their size), mostly too low. That missed our marks, but beat predicting no change between like cases. HSE06's isotropic hyperfine couplings were a median of 22% from 9 measured ones. That missed our marks, but beat predicting no change between like cases."], "members": [{"member": "6.9 Å into the amorphous InGa₃Zn₂O₈ from interface 1, amorphous InGa₃Zn₂O₈ under amorphous Al₂O₃ (started beside O224)", "note": "In HSE06 these atoms have left their sites in the clean stack, by up to 1.7 Å: in charge +2, In33. The energies and levels of such a charge include that rearrangement. In charge +1 the atoms ended in different forms in HSE06 and r²SCAN, so part of their difference is one of structure. A cell of twice the area moves HSE06's energy of charge +3 by +0.22 eV, so the values aren't converged to better than that. In a cell of twice the area, charge +3 relaxed to other bonds, which is part of its change there. In HSE06's charge +1 the atoms that have moved or rebonded reach nearly or right across the cell, so that form may need its own periodic images. ", "HSE06": -8.64, "HISS": -10.61, "r²SCAN": -5.91}, {"member": "6.7 Å into the amorphous InGa₃Zn₂O₈ from interface 1, amorphous InGa₃Zn₂O₈ under amorphous Al₂O₃ (started beside O253)", "note": "In HSE06 these atoms have left their sites in the clean stack, by up to 2.4 Å: in charge +3, Ga30. The energies and levels of such a charge include that rearrangement. In HSE06's charge +3 the added atom has displaced one of the stack's own, which leaves Ga30 as the interstitial. A cell of twice the area moves HSE06's energy of charge +3 by +0.43 eV, so the values aren't converged to better than that.", "HSE06": -8.4, "HISS": -10.17, "r²SCAN": -5.77}, {"member": "3.0 Å into the amorphous InGa₃Zn₂O₈ from interface 1, amorphous InGa₃Zn₂O₈ under amorphous Al₂O₃ (started beside O134)", "note": "In HSE06's charge +3 and +1 the stack has rebonded well beyond the defect, and an atom over 5 Å away has moved by over 1 Å. Its energy and levels include that rearrangement. In HSE06's charge +3, +2 and +1 the atoms that have moved or rebonded reach nearly or right across the cell, so that form may need its own periodic images. ", "HISS": -9.94}, {"member": "2.3 Å into the amorphous InGa₃Zn₂O₈ from interface 1, amorphous InGa₃Zn₂O₈ under amorphous Al₂O₃ (started beside O216)", "note": "In HSE06's charge +3 the stack has rebonded well beyond the defect, and an atom over 5 Å away has moved by over 1 Å. Its energy and levels include that rearrangement. In HSE06's charge +3 the atoms that have moved or rebonded reach nearly or right across the cell, so that form may need its own periodic images. In HSE06 the far atoms' potential fits the model of charge +3 poorly, so its correction is less sure.", "HSE06": -9.25, "HISS": -11.04, "r²SCAN": -6.49}, {"member": "1.9 Å into the amorphous InGa₃Zn₂O₈ from interface 1, amorphous InGa₃Zn₂O₈ under amorphous Al₂O₃ (started beside O229)", "note": "In HSE06 these atoms have left their sites in the clean stack, by up to 2.1 Å: in charge +3, +2 and +1, In31. The energies and levels of such a charge include that rearrangement. In HSE06's charge +3, +2 and +1 the stack has rebonded well beyond the defect, and an atom over 5 Å away has moved by over 1 Å. Its energy and levels include that rearrangement. In HSE06's charge +3, +2 and +1 the added atom has displaced one of the stack's own, which leaves Ga25 as the interstitial. In HSE06's charge +3, +2 and +1 the atoms that have moved or rebonded reach nearly or right across the cell, so that form may need its own periodic images. In HSE06 the far atoms' potential fits the model of charge +3, +2 and +1 poorly, so its correction is less sure.", "HSE06": -9.64, "HISS": -11.77, "r²SCAN": -6.81}, {"member": "4.8 Å into the amorphous Al₂O₃ from interface 2, amorphous InGa₃Zn₂O₈ over amorphous Al₂O₃ (started beside O79)", "note": "Its own record counts from the other face of amorphous InGa₃Zn₂O₈, whose edge differs by +0.09 eV in HSE06.", "HSE06": -8.06, "HISS": -9.98, "r²SCAN": -5.4}]}, {"quantity": "the level +3/+1, in eV over the valence edge of amorphous InGa₃Zn₂O₈", "methods_and_checks": ["Plane-wave PAW DFT, with waves that fade out about a cutoff of 510 eV and end at 561, the one k-point (¼, ¼, ¼) and 0.01 eV of Gaussian smearing. The meta-GGA r²SCAN and the screened hybrid HSE06 each relaxed all the atoms, at a fixed lattice. Each cell is a periodic stack of 200 to 350 atoms or so, and a charge's images are corrected for in a model of layered dielectrics. Each charge has the lowest form that a search found near that site with the charge kept at the defect. Where a level lies outside the stack's gap, one of its charges is only metastable, and may lie several eV over a form that gives its carrier to the bands. A layer's band edges are calculated apart, in the same functional on a k-mesh, and lined up by the potential at its inner atoms. They are the bulk material's, and lack a thin layer's confinement, though a monolayer's are those of the lone sheet. A crystal's have r²SCAN's shift from spin–orbit coupling, which nothing else has, and a glass's lie in the tails of its bands. Against 10 measured levels of dangling bonds at Si and SiC under SiO₂, HSE06 was 0.58 eV off on average (28% of the gap). That failed our check, as it did no better between like cases than predicting no change. On Si its +1/0 levels were on average 0.31 eV too low (28%), and its 0/−1 levels 0.13 eV too high (12%). On SiC those of a C adatom over a second-layer C, which may not be the measured centre, were 2.01 eV too high (62%). Against 46 measured levels of main-group defects in bulk crystals, placed in the middle of such stacks' channels, HSE06 gave a value for 43, and was 0.13 eV off on average (7% of the gap). That missed our marks, but beat predicting no change between like cases. Against 24 measured levels of transition metals placed likewise, HSE06 was 0.18 eV off on average (13% of the gap). That passed our check. Against 9 measured levels in insulators, which are less surely assigned, HSE06 gave a value for 7, and was 0.54 eV off on average (8% of the insulator's calculated gap), mostly too low. That missed our marks, but beat predicting no change between like cases. Against 36 measured valence offsets at insulators, HSE06 was 0.73 eV off on average (36% of their size), mostly too low. That missed our marks, but beat predicting no change between like cases. HSE06's isotropic hyperfine couplings were a median of 22% from 9 measured ones. That missed our marks, but beat predicting no change between like cases."], "members": [{"member": "in charge +3, 6.9 Å into the amorphous InGa₃Zn₂O₈ from interface 1, amorphous InGa₃Zn₂O₈ under amorphous Al₂O₃; in charge +1, 6.8 Å into the amorphous InGa₃Zn₂O₈ from interface 1, amorphous InGa₃Zn₂O₈ under amorphous Al₂O₃ (started beside O224)", "note": "In HSE06 these atoms have left their sites in the clean stack, by up to 1.7 Å: in charge +2, In33. The energies and levels of such a charge include that rearrangement. In charge +1 the atoms ended in different forms in HSE06 and r²SCAN, so part of their difference is one of structure. A cell of twice the area moves HSE06's energy of charge +3 by +0.22 eV, so the values aren't converged to better than that. In a cell of twice the area, charge +3 relaxed to other bonds, which is part of its change there. In HSE06's charge +1 the atoms that have moved or rebonded reach nearly or right across the cell, so that form may need its own periodic images. ", "HSE06": 2.91, "HISS": 3.53, "r²SCAN": 2.08}, {"member": "in charge +3, 3.0 Å into the amorphous InGa₃Zn₂O₈ from interface 1, amorphous InGa₃Zn₂O₈ under amorphous Al₂O₃; in charge +1, 1.8 Å into the amorphous InGa₃Zn₂O₈ from interface 1, amorphous InGa₃Zn₂O₈ under amorphous Al₂O₃ (started beside O134)", "note": "In HSE06's charge +3 and +1 the stack has rebonded well beyond the defect, and an atom over 5 Å away has moved by over 1 Å. Its energy and levels include that rearrangement. In HSE06's charge +3, +2 and +1 the atoms that have moved or rebonded reach nearly or right across the cell, so that form may need its own periodic images. "}, {"member": "in charge +3, 1.9 Å into the amorphous InGa₃Zn₂O₈ from interface 1, amorphous InGa₃Zn₂O₈ under amorphous Al₂O₃; in charge +1, 1.3 Å into the amorphous InGa₃Zn₂O₈ from interface 1, amorphous InGa₃Zn₂O₈ under amorphous Al₂O₃ (started beside O229)", "note": "In HSE06 these atoms have left their sites in the clean stack, by up to 2.1 Å: in charge +3, +2 and +1, In31. The energies and levels of such a charge include that rearrangement. In HSE06's charge +3, +2 and +1 the stack has rebonded well beyond the defect, and an atom over 5 Å away has moved by over 1 Å. Its energy and levels include that rearrangement. In HSE06's charge +3, +2 and +1 the added atom has displaced one of the stack's own, which leaves Ga25 as the interstitial. In HSE06's charge +3, +2 and +1 the atoms that have moved or rebonded reach nearly or right across the cell, so that form may need its own periodic images. In HSE06 the far atoms' potential fits the model of charge +3, +2 and +1 poorly, so its correction is less sure.", "r²SCAN": 2.49}, {"member": "in charge +3, 4.8 Å into the amorphous Al₂O₃ from interface 2, amorphous InGa₃Zn₂O₈ over amorphous Al₂O₃; in charge +1, 5.2 Å into the amorphous Al₂O₃ from interface 2, amorphous InGa₃Zn₂O₈ over amorphous Al₂O₃ (started beside O79)", "note": "Its own record counts from the other face of amorphous InGa₃Zn₂O₈, whose edge differs by +0.09 eV in HSE06.", "HSE06": 3.41, "HISS": 4.1, "TASK": 2.73, "r²SCAN": 2.48}]}, {"quantity": "the formation energy of charge +1, in eV, with atoms exchanged with their elements and the Fermi level at the valence edge of amorphous InGa₃Zn₂O₈", "methods_and_checks": ["Plane-wave PAW DFT, with waves that fade out about a cutoff of 510 eV and end at 561, the one k-point (¼, ¼, ¼) and 0.01 eV of Gaussian smearing. The meta-GGA r²SCAN and the screened hybrid HSE06 each relaxed all the atoms, at a fixed lattice. Each cell is a periodic stack of 200 to 350 atoms or so, and a charge's images are corrected for in a model of layered dielectrics. Each charge has the lowest form that a search found near that site with the charge kept at the defect. Where a level lies outside the stack's gap, one of its charges is only metastable, and may lie several eV over a form that gives its carrier to the bands. A layer's band edges are calculated apart, in the same functional on a k-mesh, and lined up by the potential at its inner atoms. They are the bulk material's, and lack a thin layer's confinement, though a monolayer's are those of the lone sheet. A crystal's have r²SCAN's shift from spin–orbit coupling, which nothing else has, and a glass's lie in the tails of its bands. Against 10 measured levels of dangling bonds at Si and SiC under SiO₂, HSE06 was 0.58 eV off on average (28% of the gap). That failed our check, as it did no better between like cases than predicting no change. On Si its +1/0 levels were on average 0.31 eV too low (28%), and its 0/−1 levels 0.13 eV too high (12%). On SiC those of a C adatom over a second-layer C, which may not be the measured centre, were 2.01 eV too high (62%). Against 46 measured levels of main-group defects in bulk crystals, placed in the middle of such stacks' channels, HSE06 gave a value for 43, and was 0.13 eV off on average (7% of the gap). That missed our marks, but beat predicting no change between like cases. Against 24 measured levels of transition metals placed likewise, HSE06 was 0.18 eV off on average (13% of the gap). That passed our check. Against 9 measured levels in insulators, which are less surely assigned, HSE06 gave a value for 7, and was 0.54 eV off on average (8% of the insulator's calculated gap), mostly too low. That missed our marks, but beat predicting no change between like cases. Against 36 measured valence offsets at insulators, HSE06 was 0.73 eV off on average (36% of their size), mostly too low. That missed our marks, but beat predicting no change between like cases. HSE06's isotropic hyperfine couplings were a median of 22% from 9 measured ones. That missed our marks, but beat predicting no change between like cases."], "members": [{"member": "6.8 Å into the amorphous InGa₃Zn₂O₈ from interface 1, amorphous InGa₃Zn₂O₈ under amorphous Al₂O₃ (started beside O224)", "note": "In HSE06 these atoms have left their sites in the clean stack, by up to 1.7 Å: in charge +2, In33. The energies and levels of such a charge include that rearrangement. In charge +1 the atoms ended in different forms in HSE06 and r²SCAN, so part of their difference is one of structure. A cell of twice the area moves HSE06's energy of charge +3 by +0.22 eV, so the values aren't converged to better than that. In a cell of twice the area, charge +3 relaxed to other bonds, which is part of its change there. In HSE06's charge +1 the atoms that have moved or rebonded reach nearly or right across the cell, so that form may need its own periodic images. ", "HSE06": -2.81, "r²SCAN": -1.76}, {"member": "1.8 Å into the amorphous InGa₃Zn₂O₈ from interface 1, amorphous InGa₃Zn₂O₈ under amorphous Al₂O₃ (started beside O134)", "note": "In HSE06's charge +3 and +1 the stack has rebonded well beyond the defect, and an atom over 5 Å away has moved by over 1 Å. Its energy and levels include that rearrangement. In HSE06's charge +3, +2 and +1 the atoms that have moved or rebonded reach nearly or right across the cell, so that form may need its own periodic images. ", "HSE06": -2.49, "HISS": -3.22, "r²SCAN": -1.61}, {"member": "1.3 Å into the amorphous InGa₃Zn₂O₈ from interface 1, amorphous InGa₃Zn₂O₈ under amorphous Al₂O₃ (started beside O229)", "note": "In HSE06 these atoms have left their sites in the clean stack, by up to 2.1 Å: in charge +3, +2 and +1, In31. The energies and levels of such a charge include that rearrangement. In HSE06's charge +3, +2 and +1 the stack has rebonded well beyond the defect, and an atom over 5 Å away has moved by over 1 Å. Its energy and levels include that rearrangement. In HSE06's charge +3, +2 and +1 the added atom has displaced one of the stack's own, which leaves Ga25 as the interstitial. In HSE06's charge +3, +2 and +1 the atoms that have moved or rebonded reach nearly or right across the cell, so that form may need its own periodic images. In HSE06 the far atoms' potential fits the model of charge +3, +2 and +1 poorly, so its correction is less sure.", "HSE06": -2.74, "HISS": -3.73, "r²SCAN": -1.84}, {"member": "5.2 Å into the amorphous Al₂O₃ from interface 2, amorphous InGa₃Zn₂O₈ over amorphous Al₂O₃ (started beside O79)", "note": "Its own record counts from the other face of amorphous InGa₃Zn₂O₈, whose edge differs by +0.09 eV in HSE06.", "HSE06": -1.24, "HISS": -1.79, "r²SCAN": -0.42}]}, {"quantity": "the level +3/+2, in eV over the valence edge of amorphous InGa₃Zn₂O₈", "methods_and_checks": ["Plane-wave PAW DFT, with waves that fade out about a cutoff of 510 eV and end at 561, the one k-point (¼, ¼, ¼) and 0.01 eV of Gaussian smearing. The meta-GGA r²SCAN and the screened hybrid HSE06 each relaxed all the atoms, at a fixed lattice. Each cell is a periodic stack of 200 to 350 atoms or so, and a charge's images are corrected for in a model of layered dielectrics. Each charge has the lowest form that a search found near that site with the charge kept at the defect. Where a level lies outside the stack's gap, one of its charges is only metastable, and may lie several eV over a form that gives its carrier to the bands. A layer's band edges are calculated apart, in the same functional on a k-mesh, and lined up by the potential at its inner atoms. They are the bulk material's, and lack a thin layer's confinement, though a monolayer's are those of the lone sheet. A crystal's have r²SCAN's shift from spin–orbit coupling, which nothing else has, and a glass's lie in the tails of its bands. Against 10 measured levels of dangling bonds at Si and SiC under SiO₂, HSE06 was 0.58 eV off on average (28% of the gap). That failed our check, as it did no better between like cases than predicting no change. On Si its +1/0 levels were on average 0.31 eV too low (28%), and its 0/−1 levels 0.13 eV too high (12%). On SiC those of a C adatom over a second-layer C, which may not be the measured centre, were 2.01 eV too high (62%). Against 46 measured levels of main-group defects in bulk crystals, placed in the middle of such stacks' channels, HSE06 gave a value for 43, and was 0.13 eV off on average (7% of the gap). That missed our marks, but beat predicting no change between like cases. Against 24 measured levels of transition metals placed likewise, HSE06 was 0.18 eV off on average (13% of the gap). That passed our check. Against 9 measured levels in insulators, which are less surely assigned, HSE06 gave a value for 7, and was 0.54 eV off on average (8% of the insulator's calculated gap), mostly too low. That missed our marks, but beat predicting no change between like cases. Against 36 measured valence offsets at insulators, HSE06 was 0.73 eV off on average (36% of their size), mostly too low. That missed our marks, but beat predicting no change between like cases. HSE06's isotropic hyperfine couplings were a median of 22% from 9 measured ones. That missed our marks, but beat predicting no change between like cases."], "members": [{"member": "in charge +3, 6.9 Å into the amorphous InGa₃Zn₂O₈ from interface 1, amorphous InGa₃Zn₂O₈ under amorphous Al₂O₃; in charge +2, 6.6 Å into the amorphous InGa₃Zn₂O₈ from interface 1, amorphous InGa₃Zn₂O₈ under amorphous Al₂O₃ (started beside O224)", "note": "In HSE06 these two charges are never the lowest together. In HSE06 these atoms have left their sites in the clean stack, by up to 1.7 Å: in charge +2, In33. The energies and levels of such a charge include that rearrangement. In charge +1 the atoms ended in different forms in HSE06 and r²SCAN, so part of their difference is one of structure. A cell of twice the area moves HSE06's energy of charge +3 by +0.22 eV, so the values aren't converged to better than that. In a cell of twice the area, charge +3 relaxed to other bonds, which is part of its change there. In HSE06's charge +1 the atoms that have moved or rebonded reach nearly or right across the cell, so that form may need its own periodic images. ", "HSE06": 4.3, "HISS": 5.02, "TASK": 3.48, "r²SCAN": 3.21}, {"member": "in charge +3, 3.0 Å into the amorphous InGa₃Zn₂O₈ from interface 1, amorphous InGa₃Zn₂O₈ under amorphous Al₂O₃; in charge +2, 1.8 Å into the amorphous InGa₃Zn₂O₈ from interface 1, amorphous InGa₃Zn₂O₈ under amorphous Al₂O₃ (started beside O134)", "note": "In HSE06 these two charges are never the lowest together. In HSE06's charge +3 and +1 the stack has rebonded well beyond the defect, and an atom over 5 Å away has moved by over 1 Å. Its energy and levels include that rearrangement. In HSE06's charge +3, +2 and +1 the atoms that have moved or rebonded reach nearly or right across the cell, so that form may need its own periodic images. "}, {"member": "in charge +3, 1.9 Å into the amorphous InGa₃Zn₂O₈ from interface 1, amorphous InGa₃Zn₂O₈ under amorphous Al₂O₃; in charge +2, 1.6 Å into the amorphous InGa₃Zn₂O₈ from interface 1, amorphous InGa₃Zn₂O₈ under amorphous Al₂O₃ (started beside O229)", "note": "In HSE06 these two charges are never the lowest together. In HSE06 these atoms have left their sites in the clean stack, by up to 2.1 Å: in charge +3, +2 and +1, In31. The energies and levels of such a charge include that rearrangement. In HSE06's charge +3, +2 and +1 the stack has rebonded well beyond the defect, and an atom over 5 Å away has moved by over 1 Å. Its energy and levels include that rearrangement. In HSE06's charge +3, +2 and +1 the added atom has displaced one of the stack's own, which leaves Ga25 as the interstitial. In HSE06's charge +3, +2 and +1 the atoms that have moved or rebonded reach nearly or right across the cell, so that form may need its own periodic images. In HSE06 the far atoms' potential fits the model of charge +3, +2 and +1 poorly, so its correction is less sure."}, {"member": "in charge +3, 4.8 Å into the amorphous Al₂O₃ from interface 2, amorphous InGa₃Zn₂O₈ over amorphous Al₂O₃; in charge +2, 5.0 Å into the amorphous Al₂O₃ from interface 2, amorphous InGa₃Zn₂O₈ over amorphous Al₂O₃ (started beside O79)", "note": "In HSE06 these two charges are never the lowest together. Its own record counts from the other face of amorphous InGa₃Zn₂O₈, whose edge differs by +0.09 eV in HSE06.", "HSE06": 3.68, "HISS": 4.31, "TASK": 2.81, "r²SCAN": 2.7}]}, {"quantity": "the level +2/+1, in eV over the valence edge of amorphous InGa₃Zn₂O₈", "methods_and_checks": ["Plane-wave PAW DFT, with waves that fade out about a cutoff of 510 eV and end at 561, the one k-point (¼, ¼, ¼) and 0.01 eV of Gaussian smearing. The meta-GGA r²SCAN and the screened hybrid HSE06 each relaxed all the atoms, at a fixed lattice. Each cell is a periodic stack of 200 to 350 atoms or so, and a charge's images are corrected for in a model of layered dielectrics. Each charge has the lowest form that a search found near that site with the charge kept at the defect. Where a level lies outside the stack's gap, one of its charges is only metastable, and may lie several eV over a form that gives its carrier to the bands. A layer's band edges are calculated apart, in the same functional on a k-mesh, and lined up by the potential at its inner atoms. They are the bulk material's, and lack a thin layer's confinement, though a monolayer's are those of the lone sheet. A crystal's have r²SCAN's shift from spin–orbit coupling, which nothing else has, and a glass's lie in the tails of its bands. Against 10 measured levels of dangling bonds at Si and SiC under SiO₂, HSE06 was 0.58 eV off on average (28% of the gap). That failed our check, as it did no better between like cases than predicting no change. On Si its +1/0 levels were on average 0.31 eV too low (28%), and its 0/−1 levels 0.13 eV too high (12%). On SiC those of a C adatom over a second-layer C, which may not be the measured centre, were 2.01 eV too high (62%). Against 46 measured levels of main-group defects in bulk crystals, placed in the middle of such stacks' channels, HSE06 gave a value for 43, and was 0.13 eV off on average (7% of the gap). That missed our marks, but beat predicting no change between like cases. Against 24 measured levels of transition metals placed likewise, HSE06 was 0.18 eV off on average (13% of the gap). That passed our check. Against 9 measured levels in insulators, which are less surely assigned, HSE06 gave a value for 7, and was 0.54 eV off on average (8% of the insulator's calculated gap), mostly too low. That missed our marks, but beat predicting no change between like cases. Against 36 measured valence offsets at insulators, HSE06 was 0.73 eV off on average (36% of their size), mostly too low. That missed our marks, but beat predicting no change between like cases. HSE06's isotropic hyperfine couplings were a median of 22% from 9 measured ones. That missed our marks, but beat predicting no change between like cases."], "members": [{"member": "in charge +2, 6.6 Å into the amorphous InGa₃Zn₂O₈ from interface 1, amorphous InGa₃Zn₂O₈ under amorphous Al₂O₃; in charge +1, 6.8 Å into the amorphous InGa₃Zn₂O₈ from interface 1, amorphous InGa₃Zn₂O₈ under amorphous Al₂O₃ (started beside O224)", "note": "In HSE06 these two charges are never the lowest together. In HSE06 these atoms have left their sites in the clean stack, by up to 1.7 Å: in charge +2, In33. The energies and levels of such a charge include that rearrangement. In charge +1 the atoms ended in different forms in HSE06 and r²SCAN, so part of their difference is one of structure. A cell of twice the area moves HSE06's energy of charge +3 by +0.22 eV, so the values aren't converged to better than that. In a cell of twice the area, charge +3 relaxed to other bonds, which is part of its change there. In HSE06's charge +1 the atoms that have moved or rebonded reach nearly or right across the cell, so that form may need its own periodic images. ", "HSE06": 1.52, "HISS": 2.04, "TASK": 1.16, "r²SCAN": 0.94}, {"member": "in charge +2, 1.8 Å into the amorphous InGa₃Zn₂O₈ from interface 1, amorphous InGa₃Zn₂O₈ under amorphous Al₂O₃; in charge +1, 1.8 Å into the amorphous InGa₃Zn₂O₈ from interface 1, amorphous InGa₃Zn₂O₈ under amorphous Al₂O₃ (started beside O134)", "note": "In HSE06 these two charges are never the lowest together. In HSE06's charge +3 and +1 the stack has rebonded well beyond the defect, and an atom over 5 Å away has moved by over 1 Å. Its energy and levels include that rearrangement. In HSE06's charge +3, +2 and +1 the atoms that have moved or rebonded reach nearly or right across the cell, so that form may need its own periodic images. ", "HSE06": 2.02, "HISS": 2.59, "TASK": 1.3, "r²SCAN": 1.16}, {"member": "in charge +2, 1.6 Å into the amorphous InGa₃Zn₂O₈ from interface 1, amorphous InGa₃Zn₂O₈ under amorphous Al₂O₃; in charge +1, 1.3 Å into the amorphous InGa₃Zn₂O₈ from interface 1, amorphous InGa₃Zn₂O₈ under amorphous Al₂O₃ (started beside O229)", "note": "In HSE06 these two charges are never the lowest together. In HSE06 these atoms have left their sites in the clean stack, by up to 2.1 Å: in charge +3, +2 and +1, In31. The energies and levels of such a charge include that rearrangement. In HSE06's charge +3, +2 and +1 the stack has rebonded well beyond the defect, and an atom over 5 Å away has moved by over 1 Å. Its energy and levels include that rearrangement. In HSE06's charge +3, +2 and +1 the added atom has displaced one of the stack's own, which leaves Ga25 as the interstitial. In HSE06's charge +3, +2 and +1 the atoms that have moved or rebonded reach nearly or right across the cell, so that form may need its own periodic images. In HSE06 the far atoms' potential fits the model of charge +3, +2 and +1 poorly, so its correction is less sure.", "HSE06": 2.34, "HISS": 2.83, "TASK": 1.45, "r²SCAN": 1.42}, {"member": "in charge +2, 5.0 Å into the amorphous Al₂O₃ from interface 2, amorphous InGa₃Zn₂O₈ over amorphous Al₂O₃; in charge +1, 5.2 Å into the amorphous Al₂O₃ from interface 2, amorphous InGa₃Zn₂O₈ over amorphous Al₂O₃ (started beside O79)", "note": "In HSE06 these two charges are never the lowest together. Its own record counts from the other face of amorphous InGa₃Zn₂O₈, whose edge differs by +0.09 eV in HSE06.", "HSE06": 3.15, "HISS": 3.89, "r²SCAN": 2.27}]}, {"quantity": "the formation energy of charge +2, in eV, with atoms exchanged with their elements and the Fermi level at the valence edge of amorphous InGa₃Zn₂O₈", "methods_and_checks": ["Plane-wave PAW DFT, with waves that fade out about a cutoff of 510 eV and end at 561, the one k-point (¼, ¼, ¼) and 0.01 eV of Gaussian smearing. The meta-GGA r²SCAN and the screened hybrid HSE06 each relaxed all the atoms, at a fixed lattice. Each cell is a periodic stack of 200 to 350 atoms or so, and a charge's images are corrected for in a model of layered dielectrics. Each charge has the lowest form that a search found near that site with the charge kept at the defect. Where a level lies outside the stack's gap, one of its charges is only metastable, and may lie several eV over a form that gives its carrier to the bands. A layer's band edges are calculated apart, in the same functional on a k-mesh, and lined up by the potential at its inner atoms. They are the bulk material's, and lack a thin layer's confinement, though a monolayer's are those of the lone sheet. A crystal's have r²SCAN's shift from spin–orbit coupling, which nothing else has, and a glass's lie in the tails of its bands. Against 10 measured levels of dangling bonds at Si and SiC under SiO₂, HSE06 was 0.58 eV off on average (28% of the gap). That failed our check, as it did no better between like cases than predicting no change. On Si its +1/0 levels were on average 0.31 eV too low (28%), and its 0/−1 levels 0.13 eV too high (12%). On SiC those of a C adatom over a second-layer C, which may not be the measured centre, were 2.01 eV too high (62%). Against 46 measured levels of main-group defects in bulk crystals, placed in the middle of such stacks' channels, HSE06 gave a value for 43, and was 0.13 eV off on average (7% of the gap). That missed our marks, but beat predicting no change between like cases. Against 24 measured levels of transition metals placed likewise, HSE06 was 0.18 eV off on average (13% of the gap). That passed our check. Against 9 measured levels in insulators, which are less surely assigned, HSE06 gave a value for 7, and was 0.54 eV off on average (8% of the insulator's calculated gap), mostly too low. That missed our marks, but beat predicting no change between like cases. Against 36 measured valence offsets at insulators, HSE06 was 0.73 eV off on average (36% of their size), mostly too low. That missed our marks, but beat predicting no change between like cases. HSE06's isotropic hyperfine couplings were a median of 22% from 9 measured ones. That missed our marks, but beat predicting no change between like cases."], "members": [{"member": "6.6 Å into the amorphous InGa₃Zn₂O₈ from interface 1, amorphous InGa₃Zn₂O₈ under amorphous Al₂O₃ (started beside O224)", "note": "In HSE06 these atoms have left their sites in the clean stack, by up to 1.7 Å: in charge +2, In33. The energies and levels of such a charge include that rearrangement. In charge +1 the atoms ended in different forms in HSE06 and r²SCAN, so part of their difference is one of structure. A cell of twice the area moves HSE06's energy of charge +3 by +0.22 eV, so the values aren't converged to better than that. In a cell of twice the area, charge +3 relaxed to other bonds, which is part of its change there. In HSE06's charge +1 the atoms that have moved or rebonded reach nearly or right across the cell, so that form may need its own periodic images. ", "HSE06": -4.34, "HISS": -5.59, "r²SCAN": -2.7}, {"member": "1.8 Å into the amorphous InGa₃Zn₂O₈ from interface 1, amorphous InGa₃Zn₂O₈ under amorphous Al₂O₃ (started beside O134)", "note": "In HSE06's charge +3 and +1 the stack has rebonded well beyond the defect, and an atom over 5 Å away has moved by over 1 Å. Its energy and levels include that rearrangement. In HSE06's charge +3, +2 and +1 the atoms that have moved or rebonded reach nearly or right across the cell, so that form may need its own periodic images. ", "HSE06": -4.52, "HISS": -5.81, "r²SCAN": -2.77}, {"member": "1.6 Å into the amorphous InGa₃Zn₂O₈ from interface 1, amorphous InGa₃Zn₂O₈ under amorphous Al₂O₃ (started beside O229)", "note": "In HSE06 these atoms have left their sites in the clean stack, by up to 2.1 Å: in charge +3, +2 and +1, In31. The energies and levels of such a charge include that rearrangement. In HSE06's charge +3, +2 and +1 the stack has rebonded well beyond the defect, and an atom over 5 Å away has moved by over 1 Å. Its energy and levels include that rearrangement. In HSE06's charge +3, +2 and +1 the added atom has displaced one of the stack's own, which leaves Ga25 as the interstitial. In HSE06's charge +3, +2 and +1 the atoms that have moved or rebonded reach nearly or right across the cell, so that form may need its own periodic images. In HSE06 the far atoms' potential fits the model of charge +3, +2 and +1 poorly, so its correction is less sure.", "HSE06": -5.07, "HISS": -6.56, "r²SCAN": -3.26}, {"member": "5.0 Å into the amorphous Al₂O₃ from interface 2, amorphous InGa₃Zn₂O₈ over amorphous Al₂O₃ (started beside O79)", "note": "Its own record counts from the other face of amorphous InGa₃Zn₂O₈, whose edge differs by +0.09 eV in HSE06.", "HSE06": -4.38, "HISS": -5.67}]}]}